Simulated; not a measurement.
{"formula": "Pb3Zr2TiO9", "space_group": "Cm", "property": "dielectric response", "method": {"name": "r²SCAN perturbation theory, at 0 K", "program": "dft", "known_error": "In our tests of r²SCAN on salts of Pb or Bi, without spin–orbit coupling, the static permittivity was typically 17% from the measured one and up to 68% (12 crystals), and no electronic permittivity under 10 was compared with a measurement."}, "notes": ["r²SCAN can greatly overstate the polar distortion of a salt of Pb or Bi, and the frequencies and the static permittivity may then be well off.", "The indices and the reflectance, at normal incidence, hold well below the gap and above the vibrations, and the polarisability is by Clausius and Mossotti's relation. A single permittivity is a mean over directions, and the single index and the reflectance follow from the mean electronic permittivity. The principal indices are listed lowest first, and the birefringence is their spread.", "Tensors have x along a and y in the plane of a and b, and a Born tensor is that of the atom at its site's listed position, with a row for each direction of the field. An element's sites are numbered in the structure's order.", "The listed frequencies are harmonic, at Γ and transverse, with each degenerate set given once. Stability away from Γ wasn't calculated.", "The static permittivity is for a cell that keeps its shape, so it leaves out any part from a piezoelectric strain.", "The remaining notes are on the crystal's structure and ground state.", "In a wide-gap oxide of Ti, V, Nb, Ta, Mo or W, the gap in r²SCAN is typically 0 to 15% below the measured edge of absorption, by our tests.", "With spin–orbit coupling a gap in r²SCAN is usually too narrow, so it needn't be nearer the real one than the gap without."], "structure": {"cell": {"a": 5.765, "b": 17.286, "c": 4.225, "beta": 90.87}, "sites": [["Pb", "2a", 0, 0, 0], ["Pb", "4b", -0.0113, 0.3424, -0.0102], ["Zr", "4b", 0.0229, 0.166, 0.4331], ["Ti", "2a", 0.5265, 0, 0.453], ["O", "2a", 0.5393, 0, 0.8726], ["O", "4b", 0.0571, 0.1599, 0.9064], ["O", "4b", 0.2774, 0.4212, 0.3702], ["O", "4b", 0.3041, 0.2434, 0.3782], ["O", "4b", 0.299, 0.0799, 0.3712]], "relaxed_in": "r²SCAN", "starting_structure": "a calculated one from the Materials Project"}, "values": {"static_permittivity": 91.1, "electronic_permittivity": 5.71, "ionic_permittivity": 85.4, "refractive_index": 2.39, "principal_refractive_indices": [2.345, 2.41, 2.416], "birefringence": 0.072, "reflectance_below_the_gap": 0.168, "electronic_polarisability_Å3_per_formula_unit": 30.7, "static_permittivity_tensor": [[134, 0, 51.9], [0, 89.3, 0], [51.9, 0, 50.3]], "electronic_permittivity_tensor": [[5.75, 0, 0.15], [0, 5.81, 0], [0.15, 0, 5.59]], "born_charges_e": [{"site": "Pb1", "mean": 3.48, "tensor": [[3.75, 0, 0.01], [0, 3.6, 0], [0.11, 0, 3.1]]}, {"site": "Pb2", "mean": 3.43, "tensor": [[3.5, 0.18, 0.09], [0.16, 3.55, -0.02], [0.04, -0.18, 3.23]]}, {"site": "Zr", "mean": 5.88, "tensor": [[5.76, 0.04, 0.26], [-0.05, 6.08, -0.19], [0.23, -0.07, 5.8]]}, {"site": "Ti", "mean": 5.29, "tensor": [[5.41, 0, 0.34], [0, 5.37, 0], [0.35, 0, 5.1]]}, {"site": "O1", "mean": -2.78, "tensor": [[-1.92, 0, -0.32], [0, -2.05, 0], [-0.25, 0, -4.37]]}, {"site": "O2", "mean": -3.06, "tensor": [[-2.54, -0.03, -0.31], [0.01, -2.16, 0.23], [-0.31, 0.19, -4.47]]}, {"site": "O3", "mean": -3.08, "tensor": [[-3.62, 1.01, 0.06], [1.0, -3.47, 0.15], [0.06, 0.14, -2.15]]}, {"site": "O4", "mean": -3.11, "tensor": [[-3.3, -1.2, 0.05], [-1.16, -3.95, -0.36], [0.07, -0.35, -2.09]]}, {"site": "O5", "mean": -3.06, "tensor": [[-3.42, 0.98, -0.18], [1.04, -3.51, 0.4], [-0.2, 0.4, -2.23]]}], "infrared_active_frequencies_cm-1": [29, 39, 55, 58, 66, 73, 82, 83, 128, 130, 144, 146, 174, 194, 200, 215, 218, 222, 230, 230, 255, 262, 268, 280, 284, 294, 300, 301, 337, 342, 369, 417, 440, 491, 494, 502, 528, 529, 570, 643, 730, 770], "permittivity_that_each_adds": [22.0, 0.06, 7.13, 8.88, 8.4, 2.01, 7.46, 9.48, 0.03, 0.01, 0.68, 0.07, 1.56, 1.11, 2.61, 4.57, 0.44, 0.02, 0.02, 3.19, 0.02, 1.88, 0.01, 0.0, 0.0, 0.19, 0.13, 0.17, 0.06, 0.84, 0.33, 0.05, 0.02, 0.23, 0.69, 0.39, 0.09, 0.18, 0.14, 0.24, 0.01, 0.01], "other_optical_frequencies_cm-1": [], "highest_polar_longitudinal_frequency_cm-1": 777}, "ground_state": {"method": "r²SCAN", "program": "dft", "energy_above_hull_meV_per_atom": 27, "magnetic_order": "none"}, "notes_on_the_results": {"notes": ["Of the 85.4 that the ions add to the mean permittivity, 22.0 comes from the vibration at 29 cm⁻¹ (kinetic energy 86% Pb), 9.48 from that at 83 cm⁻¹ (53% Pb, 32% O and 12% Zr) and 8.88 from that at 58 cm⁻¹ (79% Pb and 13% O). The polar vibrations' mean frequency, weighted by what each adds and taken over inverse squares, is 49 cm⁻¹.", "The lowest optical vibration's kinetic energy is 86% Pb, and the highest one's 95% O."]}, "run_times": {"this_property": ["r²SCAN DFPT Γ-point phonons, permittivity and Born charges with their ground state (15 atoms, 48 k-points, further k-points of its own for the field's response): 49 s on 16 vCPUs (AMD EPYC).", "r²SCAN DFPT Γ-point phonons with their ground state (15 atoms, 200 k-points): 2.0 min on 16 vCPUs (AMD EPYC).", "Together these used 45 vCPU-minutes."]}}